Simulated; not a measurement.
{"formula": "K2NiF6", "space_group": "Fm-3m", "property": "lattice thermal conductivity", "of": {"temperature_K": 600}, "method": {"name": "the phonons' Boltzmann equation with three-phonon, four-phonon and isotope scattering, and wave-like tunnelling between branches, on forces from r²SCAN+U", "program": "The DFT code, phono3py 4.13 and FourPhonon 1.3, with our own scripts for the force constants", "known_error": "In our tests near 300 K, some in PBEsol, crystals that were too anharmonic for this method or had imaginary modes came out at 0.3 to 4 times the measured value."}, "notes": ["The crystal is taken as perfectly ordered, and any mixing of its elements on one kind of site, as in a solid solution, would usually lower the conductivity, and greatly if their masses differ widely.", "Wavevectors q are in the reciprocal axes of the conventional cell.", "The remaining notes are on the crystal's structure and ground state.", "In a compound of low-spin Fe, Co or Ni without moments, the gap in r²SCAN+U can be too wide as well as too narrow."], "caution": "Some of these results are doubtful; see the notes after them.", "values": {"conductivity_W_per_m_K": null}, "structure": {"cell": {"a": 8.041}, "sites": [["K", "8c", 0.25, 0.25, 0.25], ["Ni", "4a", 0, 0, 0], ["F", "24e", 0.221, 0, 0]], "relaxed_in": "r²SCAN+U (U = 2.4 eV on Ni)", "starting_structure": "a calculated one from the Materials Project"}, "ground_state": {"method": "r²SCAN+U", "program": "dft", "energy_above_hull_meV_per_atom": 0, "magnetic_order": "none"}, "notes_on_the_results": {"notes": ["The conductivity isn't settled, since at 600 K the calculated widths of its phonons are on average 29.6% of their frequencies, counting none as over 100%, and we trust this perturbation theory only up to 8%. Without four-phonon scattering, whose calculated rates are unsure once they are so high, the mean width would be 5.0%. The fitted force constants give no imaginary phonon.", "The solution itself came to 0.89 W/(m K), as a mean over directions. That and the figures below may be far off, and count as no values. In our tests, crystals that were too anharmonic mostly came out at 0.4 to 0.9 times their measured conductivities, but CuI at 4 times. The force constants were fitted to the forces in 56 randomly displaced supercells, with Born charges found by perturbation theory with r²SCAN+U.", "The heat capacity is 2.72 MJ/(m³ K). In displacements as large as classical thermal motion's, the cubic forces are 25% of the harmonic ones. The strongest bonds set that figure, which says little of a loosely held atom. Over all the modes, most of which carry little heat, the phonons' widths are on average 29.6% of their frequencies, and would be 5.0% without four-phonon scattering. Four-phonon collisions make 39% of the scattering of those that carry the heat.", "Half of the heat is carried by phonons below 47 cm⁻¹, and nine tenths below 76, in a spectrum that reaches 685 and whose widest gap runs from 358 to 525. Half is carried by free paths of over 2.9 nm, in modes that hold 1.0% of the heat capacity. Half is carried by phonons that are faster than 2.0 km/s, and half by those that live longer than 1.4 ps. These medians follow whichever modes still carry the heat, so more scattering can raise them.", "By frequency, in steps of 20 cm⁻¹ from zero, the shares of the heat are 14, 28, 29, 22, 3 and 1%, with 4% above 120. By branch, counted from the lowest at each wavevector, the first 6 carry 30, 35, 28, 0, 0 and 1%, and the other 21 together 5%.", "These are the 8 modes with the largest shares of the heat on this mesh of 1,331 wavevectors, each with its number of equivalent wavevectors, its frequency, speed and lifetime, and their joint share: branch 1 at q = (1/11, 1/11, 1/11), ×8, 13 cm⁻¹, 2.0 km/s, 17 ps, 5.2%; branch 2 at q = (1/11, 1/11, 1/11), ×8, 13 cm⁻¹, 2.0 km/s, 17 ps, 5.2%; branch 3 at q = (1/11, 1/11, 1/11), ×8, 24 cm⁻¹, 3.6 km/s, 4.8 ps, 5.1%; branch 1 at q = (2/11, 2/11, 0), ×12, 20 cm⁻¹, 1.9 km/s, 13 ps, 4.2%; branch 3 at q = (2/11, 0, 0), ×6, 27 cm⁻¹, 3.5 km/s, 4.6 ps, 3.1%; branch 3 at q = (3/11, 1/11, 1/11), ×24, 44 cm⁻¹, 3.3 km/s, 1.6 ps, 3.1%; branch 1 at q = (3/11, 1/11, 1/11), ×24, 25 cm⁻¹, 2.0 km/s, 3.1 ps, 2.3%; branch 3 at q = (4/11, 2/11, 0), ×24, 58 cm⁻¹, 3.0 km/s, 1.6 ps, 2.3%. The modes nearest Γ also stand for the longer waves that the mesh misses, so their shares, and those of the lowest frequencies, depend on the mesh. The four-phonon rates are sampled at random, so the lifetime and share of a mode that is scattered mostly that way can be far off.", "It would be 62% higher without four-phonon scattering, the same with one isotope of each element, and the same by relaxation times. Tunnelling between modes gives 52% of it, or 0.47 W/(m K), which is left out of the shares of the heat above. Our own correction for the longest sound waves, which phono3py's mesh samples poorly, gives 6% of the conductivity. In grains of 100 nm, whose walls scatter every phonon, it is 0.86 W/(m K), or 97% as much. Of the heat in those grains, tunnelling aside, half is carried below 51 cm⁻¹ and nine tenths below 77, and the lowest three branches carry 94%. Tunnelling isn't calculated again for the mean values without four-phonon scattering, with one isotope of each element and in grains, but is held at 0.47 W/(m K).", "By the fitted force constants, the lowest optical mode at Γ is 85 cm⁻¹, with 100% of its kinetic energy on F; and the lowest mode of the waves that double the cell, at L, is 51 cm⁻¹, moving the atoms mostly across the wavevector, with 50% of its kinetic energy on F, 28% on Ni and 22% on K.", "At 600 K its phonons are strongly damped. Heat then also shifts their frequencies, which is left out, and can change the value by a third or more.", "A separate calculation of its harmonic spectrum, by frozen waves, found no imaginary mode at its own wavevectors."]}, "run_times": {"this_property": ["Drawing of randomly displaced supercells: 1 s on 4 vCPUs (AMD EPYC).", "r²SCAN+U single point, 58 runs: from 9 s (27 atoms, 12 k-points) to 30 s (45 atoms, 9 k-points) on 4 vCPUs (AMD EPYC), summing to 18 min.", "r²SCAN+U single point, 2 runs (45 atoms, 12 k-points): 13 to 16 s each on 16 vCPUs (AMD EPYC).", "r²SCAN+U DFPT permittivity and Born charges with their ground state (9 atoms, 5×5×5 k-mesh, 6×6×6 k-mesh for the field's response in a reduced basis, 10×10×10 k-mesh for the sum of the electric susceptibility): 2.1 min on 4 vCPUs (AMD EPYC).", "phono3py and FourPhonon, phonon Boltzmann transport with three-phonon scattering and randomly sampled four-phonon processes, after a fit of force constants to given forces (9 atoms, 1,331 three-phonon q-points): 66 s on 16 vCPUs (Intel Xeon).", "Together these used 1.8 vCPU-hours."]}}